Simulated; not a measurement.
{"formula": "ZnCr2O4", "space_group": "Fd-3m", "property": "the optical frequencies, with the atoms that move in each", "method": {"name": "lattice dynamics at Γ, starting from the crystal as relaxed in revTPSS", "program": "VASP 6.6.1", "run_in": "revTPSS", "as_run": ["VASP calculated the vibrations at Γ from displacements in revTPSS, for the relaxed crystal, in its magnetic order and averaged over that order's domains."], "in_general": "The harmonic frequencies at the zone centre of the primitive cell are calculated in the ground state's own method and magnetic order, for a metal or an insulator. They leave out the longitudinal shift, anharmonicity and the rest of the zone, so they can't show that a crystal is stable. Against 15 or more crystals' measurements, r²SCAN's and HSE06's highest frequency was typically 2 or 3% off, more if soft. Our DFT code gives the force constants, or VASP the forces on displaced atoms, from which our own scripts take them. The scripts impose the crystal's symmetry and the acoustic sum rule, and find the modes."}, "structure": {"origin_choice": 2, "cell": {"a": 8.339}, "sites": [["Zn", "8a", 0.125, 0.125, 0.125], ["Cr", "16d", 0.5, 0.5, 0.5], ["O", "32e", 0.2613, 0.2613, 0.2613]], "relaxed_in": "revTPSS", "starting_structure": "a measured one from the Crystallography Open Database"}, "values": {"lowest_optical_vibration_at_Γ_in_cm⁻¹": 167, "highest_vibration_at_Γ_without_the_longitudinal_shift_in_cm⁻¹": 665}, "notes_on_the_results": {"notes": ["VASP calculated the vibrations at Γ from displacements in revTPSS, for the relaxed crystal, in its magnetic order and averaged over that order's domains.", "Optical vibrations at Γ in cm⁻¹, each with the element that has the largest share of its kinetic energy: 167 (×3, 51% Zn), 177 (×3, 95% Zn), 198 (×3, 77% Cr), 287 (×2, 95% Cr), 342 (×3, 67% Cr), 408 (90% Cr), 425 (×3, 100% O), 440 (×2, 100% O), 455 (×3, 77% O), 472 (×2, 95% O), 483 (×3, 65% O), 497 (×3, 97% O), 585 (×3, 98% O), 602 (×3, 78% O), 641 (90% O), 665 (100% O). In a polar crystal these are the transverse frequencies.", "Each element's frequency in cm⁻¹, if one of its atoms moved in every primitive cell, all in step, with the other atoms held, as a root mean square over sites and directions: Zn 206, Cr 334 and O 491. The root mean square of all the frequencies at Γ, with the three acoustic ones as zero, is 419 cm⁻¹."]}, "run_times": {"this_calculation": ["VASP, revTPSS forces in one displaced cell for Γ phonons, 11 runs (28 atoms, 64 k-points, spin-polarised): 17 to 29 min each on 16 vCPUs, summing to 4.5 h."]}}